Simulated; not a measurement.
{"formula": "K3InSi2O7", "space_group": "P6_3/mmc", "property": "refractive index and optical absorption", "method": {"name": "r²SCAN by independent particles, moved to HSE06's gap, without excitons, local fields, phonons or spin–orbit coupling", "program": "dft", "known_error": "In our tests on 54 crystals with direct gaps over 1.2 eV, it missed the refractive index measured below the gap by 3% on average, while Abbe numbers were about a quarter too high, and absorption near the edge was often only half the measured."}, "notes": ["The remaining notes are on the crystal's structure and ground state.", "The gap in r²SCAN is typically 20 to 30% too narrow, by our tests."], "structure": {"cell": {"a": 5.647, "c": 13.838}, "sites": [["K", "2b", 0, 0, 0.25], ["K", "4f", "1/3", "2/3", 0.5904], ["In", "2a", 0, 0, 0], ["Si", "4f", "1/3", "2/3", 0.1304], ["O", "2c", "1/3", "2/3", 0.25], ["O", "12k", 0.1756, 0.3512, 0.095]], "relaxed_in": "r²SCAN", "starting_structure": "a guess, made by putting other elements into another crystal's structure, and relaxing or resizing it with learned potentials"}, "values": {"refractive_index_at_long_wavelengths": 1.61, "electronic_permittivity": 2.59, "refractive_index_at_589_nm": 1.62, "refractive_index_at_589_nm_by_polarisation": {"across c": 1.62, "along c": 1.63}, "birefringence_at_long_wavelengths": 0.012, "birefringence_at_589_nm": 0.013, "abbe_number": 63, "onset_of_direct_absorption_at_1_per_μm_eV": 6.3, "onset_above_band_gap_eV": 1.32, "onset_of_direct_absorption_at_10_per_μm_eV": 6.83, "direct_absorption_at_589_nm_per_μm": 0, "efficiency_of_an_ideal_solar_cell_0.5_μm_thick_by_direct_absorption_percent": 0.0}, "ground_state": {"method": "r²SCAN", "program": "dft", "energy_above_hull_meV_per_atom": 0, "magnetic_order": "none"}, "notes_on_the_results": {"notes": ["Every transition is moved up by 1.07 eV, which makes the least direct gap 4.98 eV, as in HSE06. That is also its band gap.", "The transition across r²SCAN's least direct gap, at Γ, is forbidden or nearly so: its Kane energy 2|p|²/m is under 0.01 eV. The first transition at that point whose mean Kane energy is 1 eV or more lies 1.51 eV higher.", "Direct absorption that is under 1 per μm, but can still matter in a thick piece, begins at the least direct gap of 4.98 eV.", "Some polarisation reaches 1 per μm at 6.08 eV, and at 6.44 eV all of them do, a spread of 0.36 eV. By axis, it is first reached at 6.08 eV across c and 6.44 eV along c.", "Up to 12 eV, the mean ε₂, smoothed by 0.1 eV, has peaks of 1.5 at 7.7 eV and 3.9 at 11.0 eV.", "The onsets share the error of HSE06's gap. In our tests on crystals other than halides to which it gave 4 to 6 eV, HSE06 missed 14 measured band gaps by 0.4 eV on average, nearly always too narrow, and 28 edges of absorption by as much, either way."]}, "run_times": {"this_property": ["HSE06 single point with band energies (26 atoms, 32 k-points, bands at 2 k-points): 37 s on 16 vCPUs (Intel Xeon).", "r²SCAN single point with independent-particle optics (26 atoms, 50 k-points, 171 bands, k·p interpolation between the k-points): 76 s on 4 vCPUs (Intel Xeon).", "r²SCAN single point with independent-particle optics (26 atoms, 50 k-points, 1 k-point for the optics, 46 empty bands): 24 s on 4 vCPUs (Intel Xeon).", "Together these used 17 vCPU-minutes."]}}